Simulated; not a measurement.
{"formula": "Zr4SbAsP2", "space_group": "P-6m2", "property": "plasma frequency and Fermi velocity", "method": {"name": "r²SCAN", "program": "The DFT code and BoltzTraP2 26.3.1", "known_error": "In our tests on 28 metals, its plasma frequencies missed the measured ones by 13% in the median and were mostly too high, most of all in the magnets Fe and FeSn, at 1.7 and 2.6 times the measured."}, "notes": ["BoltzTraP2 interpolated the bands from 1736 irreducible k-points. The sums over the Fermi surface are at 300 K, without spin–orbit coupling. The plasma frequency is Drude's, unscreened. All electrons are taken to have one mean free path λ, which isn't calculated. Correlations that make electrons heavier are left out."], "structure": {"cell": {"a": 3.795, "c": 13.062}, "sites": [["Zr", "2g", 0, 0, 0.3661], ["Zr", "2h", "1/3", "2/3", 0.1517], ["Sb", "1a", 0, 0, 0], ["As", "1d", "1/3", "2/3", 0.5], ["P", "2i", "2/3", "1/3", 0.258]], "relaxed_in": "r²SCAN", "starting_structure": "a calculated one from the Open Quantum Materials Database"}, "values": {"plasma_frequency_eV": 2.52, "rms_fermi_velocity_1e5_m_per_s": 4.48, "resistivity_times_mean_free_path_1e-16_ohm_m2": 37.7, "lowest_plasma_frequency_eV": 1.83, "highest_plasma_frequency_eV": 2.8, "resistivity_times_mean_free_path_along_best_axis_1e-16_ohm_m2": 31.2, "resistivity_times_mean_free_path_along_worst_axis_1e-16_ohm_m2": 65.1}, "ground_state": {"method": "r²SCAN", "program": "dft", "energy_above_hull_meV_per_atom": 3, "magnetic_order": "none"}, "notes_on_the_results": {"notes": ["The plasma frequency is 2.80 eV in the ab plane and 1.83 along c, with a root mean square of 2.52. On their own k-mesh, these sums have 0.25 states per eV and atom at the Fermi level.", "The resistivity times λ is 31.2 × 10⁻¹⁶ Ω m² in the ab plane and 65.1 along c, with a harmonic mean of 37.7."]}, "run_times": {"this_property": ["r²SCAN single point with band energies, 2 runs (8 atoms, 363 k-points): 18 s (bands at 57 k-points) and 26 s (bands at 99 k-points) on 4 vCPUs (AMD EPYC).", "r²SCAN single point with band energies, 6 runs (8 atoms, 363 k-points): from 13 s (bands at 244 k-points) to 67 s (bands at 1,736 k-points) on 16 vCPUs (AMD EPYC), summing to 2.6 min.", "BoltzTraP2, band interpolation and Boltzmann transport, 5 runs (8 atoms, 7 bands): from 3 s (99 irreducible k-points) to 26 s (1,736 irreducible k-points) on 4 vCPUs (AMD EPYC), summing to 46 s.", "r²SCAN single point with band energies (8 atoms, 363 k-points, bands at 320 k-points): 15 s on 16 vCPUs (AMD EPYC).", "Together these used 52 vCPU-minutes."]}}